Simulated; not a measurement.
{"material": "amorphous Ti₄₈Ta₂₅Hf₇Te₂₀ oxide", "nominal_atomic_percent": {"Hf": 2.24, "O": 68.0, "Ta": 8.0, "Te": 6.4, "Ti": 15.36}, "how_its_cells_were_made": "The learned potential PET-MAD-S 1.6 cooled 6 melts of about 100 atoms (starting temperature 4000 to 4300 K) at 87 to 94 K/ps, with its pressure corrected to DFT's, to 45% of their starting temperature, and then to 300 K in a few ps. VASP, in r²SCAN+rVV10 without spin, then relaxed each glass's atoms and volume at 0 K. Springs kept the hot anions from pairing. So fast a quench leaves more disorder than a real glass has, and the composition may really crystallise or unmix.", "cell": "Number 1 of 6. One cell's values scatter about the glass's.", "atoms_in_the_cell": {"Hf": 2, "O": 66, "Ta": 8, "Te": 6, "Ti": 15}, "structure": {"method": "A learned potential's quench, last relaxed in r²SCAN+rVV10 by our DFT code.", "cubic_cell_side_angstrom": 10.788, "positions_angstrom": {"Hf": [[5.62, 2.81, 10.5], [8.55, 3.36, 1.4]], "O": [[5.21, 4.96, 10.58], [8.74, 8.39, 8.79], [8.42, 9.49, 2.6], [7.95, 4.19, 7.3], [7.66, 2.62, 10.3], [3.02, 7.45, 8.37], [4.17, 4.14, 5.08], [0.02, 9.89, 1.1], [9.8, 1.63, 0.62], [7.77, 7.09, 6.53], [1.72, 1.05, 1.51], [7.22, 6.19, 9.13], [9.88, 7.3, 1.09], [1.38, 2.95, 10.03], [10.34, 10.7, 9.31], [7.87, 0.56, 5.13], [1.92, 8.4, 2.38], [7.34, 8.1, 0.43], [10.07, 6.16, 9.52], [7.46, 0.38, 8.51], [4.96, 1.43, 9.03], [2.73, 5.11, 7.31], [0.96, 6.87, 6.3], [8.06, 1.58, 2.59], [5.65, 9.57, 9.66], [5.8, 9.36, 2.14], [5.47, 10.73, 6.25], [3.03, 2.15, 7.19], [8.34, 4.21, 3.31], [10.26, 4.1, 0.32], [3.86, 9.87, 8.04], [3.47, 10.51, 2.92], [9.57, 2.2, 8.28], [2.13, 5.49, 10.01], [9.47, 2.5, 5.31], [3.7, 2.43, 3.03], [2.59, 6.15, 3.8], [1.87, 9.07, 10.39], [8.18, 10.62, 0.31], [1.47, 3.97, 4.79], [10.06, 4.92, 5.76], [3.71, 10.17, 0.49], [4.07, 3.7, 8.97], [1.36, 9.3, 7.33], [9.44, 9.56, 6.22], [4.28, 4.97, 2.32], [5.8, 0.97, 0.85], [7.87, 5.34, 0.8], [10.31, 0.21, 3.66], [0.54, 0.91, 6.33], [10.37, 2.93, 2.62], [6.36, 3.46, 1.62], [4.33, 7.3, 10.29], [5.61, 0.84, 3.63], [3.97, 8.32, 4.26], [3.09, 10.5, 5.53], [3.72, 2.27, 0.35], [5.17, 5.45, 7.56], [10.69, 5.67, 3.14], [1.85, 3.95, 1.94], [0.33, 4.2, 7.84], [6.38, 8.94, 4.69], [6.06, 6.74, 2.63], [5.86, 2.7, 6.66], [2.11, 0.62, 8.98], [8.47, 7.12, 3.62]], "Ta": [[8.42, 6.79, 10.51], [8.8, 1.14, 9.6], [0.8, 2.67, 1.11], [3.79, 5.75, 9.22], [3.02, 4.14, 3.5], [4.79, 10.1, 4.56], [2.15, 0.35, 7.04], [4.35, 3.61, 6.86]], "Te": [[10.76, 9.06, 10.12], [2.46, 7.96, 6.62], [7.96, 8.89, 7.17], [7.08, 1.98, 4.22], [10.18, 7.46, 2.97], [3.52, 7.35, 2.71]], "Ti": [[5.58, 0.04, 8.11], [2.12, 10.0, 1.44], [7.02, 5.7, 7.47], [3.77, 8.98, 9.71], [7.0, 8.23, 3.14], [2.94, 2.13, 9.41], [5.9, 5.25, 1.52], [9.78, 0.48, 5.32], [9.3, 0.09, 2.02], [4.22, 1.09, 1.9], [0.42, 4.79, 9.65], [1.18, 5.02, 6.31], [6.48, 9.89, 0.55], [9.53, 3.46, 6.92], [9.98, 4.17, 4.01]]}}, "density": {"method": "The volume that VASP's r²SCAN+rVV10 gave after the learned potential's quench.", "known_error": "It was 4% from the measured density (root mean square) in 45 oxide glasses and dense films.", "g_per_cm3": 5.75}, "thermal_conductivity": {"method": "Calculated by the harmonic theory of Allen and Feldman, in r²SCAN+rVV10 without spin, by our plane-wave PAW DFT code. That relaxed the cell's atoms again at its volume, to 0.003 eV/Å, and found its force constants by perturbation theory, at 500 eV and Γ. They were interpolated to 4×4×4 wavevectors, with the long-ranged forces of the Born charges. A mode's diffusivity sums its couplings to the others by the heat flux, and we gave that sum's delta function a Gaussian's standard deviation of 1.2 meV, which is four spacings of the lower half of the modes. The modes have Bose–Einstein statistics, and the structure is frozen at every temperature. Anharmonicity, the long free paths of sound waves, any electrons' heat and a film's interfaces are left out.", "known_error": "It usually reads low, and it failed its check on films. For about 55 bulk oxide glasses at room temperature, it gave a median 0.8 of the measured value, and 0.65 to 1.1 for eight in ten. About a quarter of those were measured as diffusivities, which we multiplied by our own heat capacities. For 19 oxide and nitride films the median was 0.8 too, but that range was 0.5 to 1.6, and it predicted the changes between one laboratory's films no better than assuming none. In–Zn and In–Ga–Zn oxides read 0.45 to 0.75, and no oxide of Hf or Zr could be checked. Other temperatures are nearly unchecked, and the cold values can be much lower still, as Si₃N₄'s was at 100 K.", "cautions": ["Some of these results are doubtful; see the notes after them."], "at_300_k_w_per_m_k": 0.785, "along_x_y_and_z_at_300_k_w_per_m_k": [0.789, 0.831, 0.735], "by_temperature_w_per_m_k": {"100 K": 0.385, "150 K": 0.534, "200 K": 0.645, "250 K": 0.726, "300 K": 0.785, "400 K": 0.862, "500 K": 0.906, "600 K": 0.933}, "notes_on_the_results": {"cautions": ["In this cell, some interpolated modes away from Γ are imaginary, and are left out."]}}, "dielectric_response": {"method": "Perturbation theory in r²SCAN+rVV10 by our DFT code, on a shifted 2×2×2 mesh, with the ions' part from the harmonic modes at Γ. One soft mode can dominate that part in a cell.", "known_error": "These weren't themselves checked against measurements. In 356 oxide cells both constants were a median 2% above those of a method in VASP, whose static constant erred by about 25% against measured oxides. That one was 1.6 to 1.8 times too high for five of nine films with much La or Zr, and only 0.4 to 0.6 of the four highest measured constants, those of Nb₂O₅, SrTa₂O₆, LaLuO₃ and a bismuth borate.", "electronic_dielectric_constant": 4.94, "static_dielectric_constant": 22.2, "mean_born_charges_e": {"Hf": 5.21, "O": -2.54, "Ta": 6.78, "Te": 4.26, "Ti": 5.16}}, "run_times": ["r²SCAN+rVV10 relaxation, perturbation theory with a field and Allen–Feldman sums in our DFT code (97 atoms): 568 s on 16 vCPUs (AMD EPYC)."]}